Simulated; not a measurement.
{"formula": "CdSc2S4", "space_group": "Fd-3m", "property": "electronic permittivity and Born charges", "method": {"name": "HSE06 perturbation theory, with the ions held, on the structure from r²SCAN", "program": "dft", "known_error": "In our tests of HSE06 on 19 crystals without moments, the electronic permittivity was typically 2% from the measured one, and at worst 35% too low."}, "notes": ["The indices and the reflectance, at normal incidence, hold well below the gap and above the vibrations, and the polarisability is by Clausius and Mossotti's relation.", "Tensors have x along a and y in the plane of a and b, and a Born tensor is that of the atom at its site's listed position, with a row for each direction of the field.", "The structure's stability wasn't tested in HSE06.", "The remaining notes are on the crystal's structure and ground state.", "The gap in r²SCAN is typically 20 to 30% too narrow, by our tests."], "caution": "Some of these results are doubtful; see the notes after them.", "values": {"electronic_permittivity": 5.91, "refractive_index": 2.43, "principal_refractive_indices": [2.432, 2.432, 2.432], "birefringence": 0.0, "reflectance_below_the_gap": 0.174, "electronic_polarisability_Å3_per_formula_unit": 23.2, "electronic_permittivity_tensor": [[5.91, 0, 0], [0, 5.91, 0], [0, 0, 5.91]], "born_charges_e": [{"site": "Cd", "mean": 2.56}, {"site": "Sc", "mean": 3.59, "tensor": [[3.59, 0.6, 0.6], [0.6, 3.59, 0.6], [0.6, 0.6, 3.59]]}, {"site": "S", "mean": -2.44, "tensor": [[-2.44, -0.12, -0.12], [-0.12, -2.44, -0.12], [-0.12, -0.12, -2.44]]}]}, "structure": {"origin_choice": 2, "cell": {"a": 10.774}, "sites": [["Cd", "8a", 0.125, 0.125, 0.125], ["Sc", "16d", 0.5, 0.5, 0.5], ["S", "32e", 0.2603, 0.2603, 0.2603]], "relaxed_in": "r²SCAN", "starting_structure": "a calculated one from the Materials Project"}, "ground_state": {"method": "r²SCAN", "program": "dft", "energy_above_hull_meV_per_atom": 0, "magnetic_order": "none"}, "notes_on_the_results": {"notes": ["Where the gap without exact exchange is narrow or closed, as it is here, HSE06's electronic permittivity can be far off."]}, "run_times": {"this_property": ["HSE06 single point (14 atoms, 3×3×3 k-mesh): 17 s on 16 vCPUs (AMD EPYC).", "HSE06 DFPT permittivity and Born charges with their ground state (14 atoms, 3×3×3 k-mesh, further k-points of its own for the field's response): 50 s on 32 vCPUs (AMD EPYC).", "Together these used 31 vCPU-minutes."]}}